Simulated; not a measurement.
{"material": "amorphous Si₆₆B₂₁Ca₁₃ oxynitride with 16% N", "family": "silicate glasses and oxynitrides", "design": {"base": "Si", "second": "Ca", "second_percent": 13, "third": "B", "third_percent": 21, "fourth": null, "fourth_percent": 0, "nitrogen": 16}, "nominal_atomic_percent": {"B": 7.97, "Ca": 4.93, "N": 9.93, "O": 52.11, "Si": 25.05}, "method": "One cell of this glass, which learned potentials quenched from the melt and DFT then relaxed. One cell's values scatter about the glass's. Springs kept the hot anions from pairing. So fast a quench leaves more disorder than a real glass has, and the composition may really crystallise or unmix. VASP then calculated the cells in r²SCAN+rVV10 at one k-point, without spin. A cell counts as relaxed if no force is over 0.15 eV/Å. A learned potential proposes how the ions follow a strain or a field, and directions in which it slides are pinned. That can leave one cell's modulus a fifth too high. The moduli are Voigt's averages, an upper bound. Neighbours are counted within 1.32 times the cation's usual distance to its three nearest anions, and their means are over the cations. The mean bond length averages each kind of bond's median. The formation energy is from the elements' crystals and molecules, whose runs had their own cutoff and k-meshes, with no correction. The electrons' responses are plain r²SCAN's. The spectrum is of independent electrons on a finer mesh, with the empty bands raised by HSE06's shift. Tauc's line is fitted where α is 30,000 to 200,000 per cm, and no gap is given where it ends well below the cells' lowest transitions. The index is at 633 nm, from ε∞ in a finite field, with that spectrum's dispersion.", "check_against_measurements": {"summary": "Against measurements on dense films and bulk glasses of oxides and oxynitrides, this method's mean error, and its root-mean-square error in a change, were: density 1% low and 5% (45 cases); Young's modulus 18% low and 21% (29 cases); index 1% high and 3% (34 cases); dielectric constant κ 3% low and 37% (76 cases); Tauc gap 13% low and 23% (31 cases, and 1 with no value). Over amorphous materials of all sorts, they were 1% high and 2% for 50 bond lengths, and 1% high and 13% for 53 coordination numbers. No formation energy or thermal conductivity was compared.", "properties": {"density": {"bar": "met", "least_change_taken_as_resolved": "12%"}, "Young's modulus": {"bar": "missed, with an error in a change of 21% (23% among films), against a bar of 11% and 64% for predicting no change", "least_change_taken_as_resolved": "26%"}, "refractive index": {"bar": "missed, with an error in a change of 4.1% among films, against a bar of 3.5% and 19% for predicting no change", "least_change_taken_as_resolved": "7%"}, "dielectric constant κ": {"bar": "missed, with an error in a change of 37% (45% among films), against a bar of 15% and 90% for predicting no change", "least_change_taken_as_resolved": "45%"}, "Tauc gap": {"bar": "missed, with an error in a change of 23%, against a bar of 9% and 39% for predicting no change", "least_change_taken_as_resolved": "26%"}, "mean bond length": {"bar": "missed, with an error in a change of 2.7% among films, against a bar of 2% and 22% for predicting no change", "least_change_taken_as_resolved": "4%"}, "mean coordination number": {"bar": "missed, with an error in a change of 13% (15% among films), against a bar of 10% and 69% for predicting no change", "least_change_taken_as_resolved": "17%"}}}, "caution": "Some of these results are doubtful; see the notes after them.", "atoms_in_the_cell": {"B": 8, "Ca": 5, "N": 10, "O": 52, "Si": 25}, "density_g_per_cm3": 2.517, "youngs_modulus_gpa": 79.398, "mean_coordination": 4.132, "mean_bond_length_angstrom": 1.793, "formation_energy_ev_per_atom": -2.583, "static_dielectric_constant": 6.1, "refractive_index": 1.617, "tauc_gap_ev": 5.567, "bulk_modulus_gpa": 45.804, "shear_modulus_gpa": 32.779, "electronic_dielectric_constant": 2.571, "hse06_gap_between_levels_at_gamma_ev": 4.059, "failures": [], "structure_from_the_learned_potential": {"cubic_cell_side_angstrom": 10.974, "positions_angstrom": {"B": [[6.259, 4.821, 9.039], [7.78, 6.199, 4.939], [9.429, 2.517, 8.629], [6.52, 2.772, 1.991], [5.354, 8.201, 3.032], [5.445, 0.359, 6.684], [10.787, 0.736, 1.919], [3.014, 3.487, 2.757]], "Ca": [[2.356, 8.47, 6.86], [4.008, 10.897, 8.846], [5.626, 5.789, 1.02], [0.91, 9.889, 3.681], [9.555, 4.376, 0.723]], "N": [[4.554, 10.183, 6.577], [6.534, 6.437, 5.465], [10.817, 2.003, 1.082], [10.893, 8.782, 5.57], [8.865, 1.908, 7.416], [3.304, 4.245, 8.552], [2.348, 9.118, 9.442], [5.537, 10.18, 10.529], [10.539, 10.392, 1.724], [4.969, 1.584, 7.266]], "O": [[5.267, 2.583, 4.688], [6.049, 1.612, 2.488], [5.315, 4.323, 6.63], [7.35, 0.154, 8.848], [6.341, 3.513, 9.353], [1.648, 3.037, 10.547], [5.782, 3.464, 0.982], [9.015, 10.112, 7.187], [10.068, 3.676, 3.028], [0.671, 10.168, 7.747], [6.8, 1.533, 10.869], [3.866, 4.574, 2.793], [0.368, 1.232, 3.187], [10.587, 3.359, 5.848], [5.255, 5.57, 9.659], [1.215, 4.75, 7.109], [7.208, 5.436, 8.31], [4.219, 7.894, 0.229], [10.525, 9.568, 10.057], [7.851, 5.772, 0.951], [8.667, 2.189, 4.663], [8.279, 10.425, 0.224], [5.26, 8.793, 4.215], [1.663, 3.665, 2.759], [10.577, 0.601, 5.755], [2.745, 9.242, 4.814], [3.812, 5.979, 5.088], [9.661, 5.518, 7.246], [4.287, 6.585, 7.423], [6.796, 7.723, 10.691], [10.971, 7.714, 3.125], [2.18, 6.526, 3.018], [0.079, 6.021, 5.134], [4.159, 2.175, 10.187], [1.632, 7.839, 0.87], [8.243, 4.859, 4.584], [3.109, 3.192, 5.933], [5.956, 8.759, 1.942], [2.755, 6.528, 9.704], [1.361, 0.478, 10.14], [4.322, 0.17, 3.958], [7.643, 3.385, 2.444], [8.745, 7.188, 4.663], [0.169, 5.665, 1.313], [6.815, 0.259, 6.307], [9.189, 3.81, 9.14], [9.241, 8.107, 0.769], [3.507, 2.232, 2.703], [2.081, 2.225, 8.179], [10.326, 1.827, 9.387], [4.807, 6.917, 2.818], [9.09, 6.382, 9.756]], "Si": [[2.673, 7.932, 10.58], [0.355, 2.757, 2.577], [5.157, 5.874, 6.084], [10.337, 7.458, 4.664], [9.686, 9.655, 0.492], [7.979, 0.367, 7.415], [8.254, 7.051, 0.073], [5.703, 2.627, 10.533], [5.624, 8.747, 0.327], [8.794, 5.316, 8.568], [0.915, 6.853, 2.016], [8.601, 3.55, 3.78], [10.812, 4.921, 6.268], [9.705, 1.985, 5.912], [4.786, 1.608, 3.507], [0.94, 10.026, 9.383], [4.746, 2.849, 6.217], [3.861, 5.806, 8.793], [2.343, 3.609, 7.267], [10.489, 10.077, 6.539], [2.866, 2.92, 9.481], [4.239, 9.836, 4.959], [3.599, 6.04, 3.508], [0.533, 1.825, 10.512], [6.997, 10.952, 10.395]]}}, "structure_relaxed_by_dft": {"cubic_cell_side_angstrom": 10.896, "positions_angstrom": {"B": [[6.217, 4.846, 9.022], [7.637, 6.216, 4.868], [9.297, 2.481, 8.602], [6.434, 2.7, 1.944], [5.445, 8.106, 3.014], [5.391, 0.313, 6.58], [10.749, 0.732, 1.944], [2.985, 3.5, 2.768]], "Ca": [[2.477, 8.421, 6.816], [4.169, 10.761, 8.823], [5.568, 5.747, 1.175], [1.001, 9.794, 3.641], [9.452, 4.332, 0.702]], "N": [[4.499, 10.046, 6.497], [6.394, 6.497, 5.373], [10.756, 2.006, 1.126], [10.799, 8.736, 5.504], [8.695, 1.847, 7.431], [3.287, 4.207, 8.473], [2.443, 9.077, 9.384], [5.521, 10.163, 10.73], [10.554, 10.31, 1.706], [4.952, 1.54, 7.166]], "O": [[5.259, 2.548, 4.602], [5.973, 1.517, 2.41], [5.31, 4.291, 6.571], [7.049, 10.889, 8.754], [6.286, 3.521, 9.242], [1.635, 3.027, 10.459], [5.689, 3.417, 0.955], [8.964, 9.992, 7.264], [9.948, 3.66, 3.058], [0.723, 10.075, 7.674], [6.842, 1.58, 10.712], [3.835, 4.593, 2.824], [0.374, 1.225, 3.236], [10.44, 3.334, 5.879], [5.201, 5.541, 9.691], [1.231, 4.776, 6.98], [7.149, 5.491, 8.293], [4.249, 7.8, 0.251], [10.55, 9.412, 9.979], [7.755, 5.747, 0.863], [8.513, 2.187, 4.671], [8.362, 10.442, 0.13], [5.434, 8.964, 4.021], [1.632, 3.671, 2.845], [10.425, 0.603, 5.767], [2.842, 8.94, 4.681], [3.684, 5.939, 5.153], [9.584, 5.552, 7.158], [4.287, 6.555, 7.442], [6.838, 7.756, 10.39], [10.842, 7.703, 3.058], [2.072, 6.45, 3.033], [0.01, 5.965, 5.006], [4.132, 2.108, 10.056], [1.646, 7.815, 0.892], [8.071, 4.858, 4.53], [3.112, 3.179, 5.839], [6.188, 8.282, 1.867], [2.701, 6.462, 9.689], [1.36, 0.494, 10.065], [4.109, 0.194, 3.942], [7.545, 3.331, 2.407], [8.625, 7.174, 4.576], [0.138, 5.627, 1.268], [6.77, 0.174, 6.208], [9.11, 3.808, 9.039], [9.17, 8.068, 0.783], [3.481, 2.255, 2.614], [2.01, 2.228, 8.056], [10.184, 1.811, 9.393], [4.669, 6.947, 2.923], [9.121, 6.362, 9.672]], "Si": [[2.701, 7.882, 10.535], [0.335, 2.757, 2.63], [5.092, 5.845, 6.068], [10.22, 7.431, 4.59], [9.698, 9.579, 0.477], [7.852, 0.277, 7.399], [8.218, 7.032, 0.008], [5.663, 2.612, 10.408], [5.685, 8.619, 0.327], [8.744, 5.325, 8.49], [0.868, 6.817, 1.987], [8.461, 3.533, 3.768], [10.719, 4.912, 6.189], [9.537, 1.971, 5.928], [4.713, 1.569, 3.444], [1.011, 9.951, 9.305], [4.749, 2.813, 6.143], [3.827, 5.757, 8.791], [2.331, 3.609, 7.163], [10.403, 9.995, 6.522], [2.824, 2.865, 9.368], [4.248, 9.718, 4.869], [3.489, 6.041, 3.572], [0.514, 1.819, 10.466], [6.973, 10.878, 10.372]]}}, "notes_on_the_results": {"known_limit": "Over the 6 cells of amorphous Si₆₆B₂₁Ca₁₃ oxynitride with 16% N, 3 of the 48 B atoms have only two neighbours. The learned potential's fast quench often leaves such atoms, so boron's coordination here, and the properties that depend on it, needn't be a real glass's."}, "run_times": ["melt and quench on the learned potential PET-MAD-S 1.6 (with VASP's single points, to correct its pressure), 6 runs (100 to 103 atoms): 2,940 to 3,898 s each on 4 vCPUs (Intel Xeon).", "r²SCAN+rVV10 relaxation in VASP, 6 runs (100 to 103 atoms): 255 to 893 s each on 16 vCPUs (AMD EPYC, Intel Xeon).", "r²SCAN response to a field in VASP, 4 runs (100 atoms): 844 to 1,284 s each on 16 vCPUs (AMD EPYC, Intel Xeon).", "r²SCAN response to a field in VASP (again, by damped steps, as the Born charges had missed their sum rule), 2 runs (100 atoms): 1,314 to 1,530 s each on 16 vCPUs (Intel Xeon).", "r²SCAN+rVV10 force constants in VASP, 4 runs (100 atoms): 373 to 809 s each on 16 vCPUs (AMD EPYC, Intel Xeon).", "r²SCAN+rVV10 elastic constants in VASP, 6 runs (100 to 103 atoms): 841 to 1,609 s each on 16 vCPUs (AMD EPYC).", "HSE06 levels in VASP, 4 runs (100 atoms): 139 to 174 s each on 16 vCPUs (AMD EPYC).", "r²SCAN optical spectrum in VASP, 4 runs (100 atoms): 394 to 576 s each on 16 vCPUs (AMD EPYC, Intel Xeon)."]}